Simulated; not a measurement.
{"formula": "Rb2CuFe(CN)6", "space_group": "I4/mmm", "property": "magnetic ground state among collinear orders", "method": {"name": "r²SCAN", "program": "dft", "known_error": "On insulators without a U in our tests, it told rightly whether a magnet has a net moment or is an antiferromagnet in 124 of 135, missed measured ordered moments by 0.4 μB on average, and gave an order to 9 of 22 that really have none. Its competing phases and elements may have used one too. Put on one zero, their energies agreed within 0.13 meV per atom in nine of ten, but about one magnetic run in fifty ended in another state."}, "notes": ["The moments are spins alone, and a site's is that within a sphere whose radius is about 0.4 of its atom's shortest bond.", "A label such as N2 counts that element's sites, in the structure's order."], "caution": "Some of these results are doubtful; see the notes after them.", "values": {"magnetic_order": "ferromagnetic", "kind_of_order_is_decided_in_this_method": false, "net_moment_μB_per_formula_unit": 1.0, "magnetisation_T": 0.043, "site_moments_μB": {"Cu": 0.73, "N2": 0.04}, "list_of_orders_from_another_structure_or_filling": [{"order": "spins opposed in 2/3 of the Cu–Cu pairs at 7.24 Å", "energy_meV_per_magnetic_atom": -73}, {"order": "parallel spins", "energy_meV_per_magnetic_atom": 0}, {"order": "spins opposed in half of the Cu–Cu pairs at 7.24 Å", "energy_meV_per_magnetic_atom": 17.4}, {"order": "no moments", "energy_meV_per_magnetic_atom": 373}]}, "structure": {"cell": {"a": 7.061, "c": 10.985}, "sites": [["Rb", "4d", 0, 0.5, 0.25], ["Cu", "2a", 0, 0, 0], ["Fe", "2b", 0, 0, 0.5], ["C", "4e", 0, 0, 0.3286], ["C", "8h", 0.3128, 0.3128, 0], ["N", "4e", 0, 0, 0.2221], ["N", "8h", 0.1961, 0.1961, 0]], "relaxed_in": "r²SCAN", "starting_structure": "a calculated one from the Materials Project"}, "ground_state": {"method": "r²SCAN", "program": "dft", "energy_above_hull_meV_per_atom": 141}, "notes_on_the_results": {"notes": ["By their coarse meshes of k-points, the list's energies can be several meV off.", "The crystal's relaxation began in space group Fm-3m with 16 atoms in the primitive cell, and didn't keep that symmetry.", "The magnetic order is undecided, since the lowest states are too close to rank with confidence. One of them has opposed spins and no net moment, and the values are for another.", "This is the lowest state found from 11 collinear starts. The list's distances and energies, per Cu, are from rougher runs with fewer k-points, on the structure to which parallel spins first relaxed. With the two compared states relaxed and with the full k-points, the best other state lies within 0.1 meV per Cu of it. In the list, the states at 0, +17.4 and +373 are metals.", "Parallel spins gain 435 meV per Cu on leaving the crystal's symmetry, under which the electrons share a degenerate level's orbitals equally. That comes from filling some of those orbitals rather than others, together with the distortion, and mostly from the filling if the atoms hardly move.", "The list is from before parallel spins gained 435 meV per Cu, so its differences hold much of that gain, and aren't couplings of the spins.", "Without a U, the gap in r²SCAN of a compound with moments on an open d shell can be several times too narrow."]}}